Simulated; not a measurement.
{"formula": "Sc2CuAl", "space_group": "P4/mmm", "property": "Bader charges", "method": {"name": "r²SCAN, with Bader's analysis of the density", "program": "our DFT code", "known_error": "In our tests on over 100 crystals, our DFT code's and VASP's mean charges of an element differed by 0.01 e in the median, and by about 0.3 e at most, in perchlorates, where our DFT code's match a calculation with all the electrons."}, "notes": ["A Bader charge is not an oxidation state: in a salt it's usually smaller, and in an alloy it also counts how the atoms share the space.", "Our own script averages the atoms' charges, and gives any maximum of the density on a bond between two like atoms of a non-metal or metalloid to those atoms.", "Electrons between the atoms, as in an electride, count as an atom's unless the density has a maximum there."], "caution": "The crystal's structure or ground state is in some doubt; see the notes after the results.", "values": {"mean_charges_e": {"Sc": 1.41, "Cu": -1.49, "Al": -1.33}, "mean_basin_volumes_Å3": {"Sc": 12.1, "Cu": 22.4, "Al": 26.4}}, "structure": {"cell": {"a": 3.247, "c": 6.915}, "sites": [["Sc", "2g", 0, 0, 0.2313], ["Cu", "1c", 0.5, 0.5, 0], ["Al", "1d", 0.5, 0.5, 0.5]], "relaxed_in": "r²SCAN", "starting_structure": "a calculated one from the Alexandria database"}, "ground_state": {"method": "r²SCAN", "program": "our DFT code", "energy_above_hull_meV_per_atom": 13, "magnetic_order": "none"}, "notes_on_the_results": {"notes": ["The remaining notes are on the crystal's structure and ground state.", "Learned potentials relaxed some other structures of this formula and put them higher, and DFT didn't calculate them, so one may still be lower."]}, "run_times": {"this_property": ["Our DFT code, r²SCAN single point with Bader charges (4 atoms, 2,800 k-points): 13 s on 4 vCPUs (AMD EPYC)."]}}